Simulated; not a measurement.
{"formula": "YZrIr", "space_group": "Pnma", "property": "relaxed structure and formation energy", "method": {"name": "r²SCAN", "program": "dft", "known_error": "On alloys and other crystals with few anions or none in our tests, it missed measured formation enthalpies by 0.05 eV per atom and volumes by 1.5% on average. Its competing phases and elements may have used any of our builds. Put on one zero, their energies agreed within 0.13 meV per atom in nine of ten, but about one magnetic run in fifty ended in another state."}, "notes": ["A learned potential took the relaxation's first steps, and DFT finished it. No distortion of lower symmetry was looked for, except any that an order of spins or orbitals brings, so the crystal may be unstable against one.", "The values with spin–orbit coupling rest on a further run, with no atom moved. All the others leave it out.", "The hull is built from a list of measured and predicted phases of these elements, in the same method. Most of those were relaxed by a learned potential and then loosely by DFT, which in a few left the potential's cell as it was.", "In our tests the cohesive energies of 22 transition metals missed by 0.4 eV per atom on average, and a compound carries its elements' errors in proportion.", "The states at the Fermi level are averaged over about 0.1 eV.", "The formation energy is relative to hcp Y (ferromagnetic in r²SCAN, unlike the real metal; the moments lower that metal by about 40 meV per Y atom), ω-Zr (lower in r²SCAN than its usual form) and fcc Ir."], "structure": {"cell": {"a": 7.062, "b": 4.589, "c": 8.288}, "sites": [["Y", "4c", 0.0133, 0.25, 0.1772], ["Zr", "4c", 0.1422, 0.25, 0.5769], ["Ir", "4c", 0.2706, 0.25, 0.9114]], "relaxed_in": "r²SCAN", "before_relaxation": {"source": "a guess, made by putting other elements into another crystal's structure, and relaxing or resizing it with learned potentials", "space_group": "Pnma", "cell": {"a": 7.108, "b": 4.617, "c": 8.196}, "sites": [["Y", "4c", 0.0155, 0.25, 0.176], ["Zr", "4c", 0.1437, 0.25, 0.5803], ["Ir", "4c", 0.2722, 0.25, 0.9102]]}}, "values": {"formation_energy_eV_per_atom": -0.829, "energy_above_hull_meV_per_atom": 0, "cohesive_energy_eV_per_atom": 6.47, "band_gap_eV": 0.0, "states_at_fermi_level_per_eV_per_atom": 0.85, "unenhanced_sommerfeld_coefficient_mJ_per_K2_per_mol_of_atoms": 1.99, "density_g_per_cm3": 9.21, "volume_Å3_per_atom": 22.38, "magnetic_order": "none", "formation_energy_with_spin_orbit_eV_per_atom": -0.83, "band_gap_with_spin_orbit_eV": 0.0, "states_at_fermi_level_with_spin_orbit_per_eV_per_atom": 0.83, "dimensions_of_bonding": 3, "is_polar": false, "nearest_neighbours_Å": {"Zr–Ir": 2.63, "Y–Ir": 2.85}, "neighbours": {"Y": "5 Ir (1 at 2.85, 2 at 3.13 and 2 at 3.37 Å) and 6 Zr at 3.26 to 3.45 Å", "Zr": "4 Ir (1 at 2.63, 2 at 2.74 and 1 at 2.92 Å), 6 Y at 3.26 to 3.45 Å and 2 Zr at 3.31 Å", "Ir": "4 Zr (1 at 2.63, 2 at 2.74 and 1 at 2.92 Å) and 5 Y (1 at 2.85, 2 at 3.13 and 2 at 3.37 Å)"}, "shortest_distances_of_other_pairs_Å": {"Y–Y": 3.73}, "lowest_mixture_of_other_formulas": [{"formula": "YZr3Ir2", "space_group": "Pmc2_1", "share_of_atoms": 0.667, "formation_energy_eV_per_atom": -0.778, "structure_is_from": "Alexandria"}, {"formula": "Y7Ir3", "space_group": "Pnma", "share_of_atoms": 0.185, "formation_energy_eV_per_atom": -0.713, "structure_is_by_analogy": true}, {"formula": "Y5Ir3", "space_group": "P4/ncc", "share_of_atoms": 0.148, "formation_energy_eV_per_atom": -0.832, "structure_is_from": "the Materials Project"}], "energy_above_that_mixture_meV_per_atom": -55}, "notes_on_the_results": {"notes": ["Learned potentials relaxed some other structures of this formula and put them higher, and DFT didn't calculate them. The nearest is in space group P-62m, and is estimated to lie about 60 meV per atom higher.", "The relaxed crystal is itself among the listed phases, one built by analogy with a form of YIrSi.", "No lower state came from starting with parallel or opposed spins."]}, "run_times": {"relaxation_and_ground_state": ["The learned potential PET-MAD, first guess at the structure, which DFT may not use (12 atoms): 15 s on 4 vCPUs (AMD EPYC).", "r²SCAN single point, 14 runs (12 atoms): from 17 s (144 k-points, light settings) to 49 s (144 k-points, spin-polarised, light settings) on 4 vCPUs (AMD EPYC), summing to 7.4 min.", "r²SCAN single point, 5 runs (spin-polarised, light settings): from 10 s (12 atoms, 144 k-points) to 30 s (24 atoms, 72 k-points) on 16 vCPUs (AMD EPYC), summing to 89 s.", "r²SCAN relaxation (12 atoms, 144 k-points, 6 steps): 17 s on 16 vCPUs (AMD EPYC).", "r²SCAN single point with band energies (12 atoms, 168 k-points, bands at 170 k-points): 15 s on 16 vCPUs (AMD EPYC).", "r²SCAN single point with density of states (12 atoms, 72 k-points, 576-point k-mesh for the density of states): 11 s on 16 vCPUs (AMD EPYC).", "r²SCAN+SOC single point with density of states (12 atoms, 72 k-points, 576-point k-mesh for the density of states): 39 s on 16 vCPUs (AMD EPYC).", "Together these used 76 vCPU-minutes."]}}